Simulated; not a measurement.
{"formula": "TiTcCoSn", "space_group": "F-43m", "property": "band gap", "method": {"name": "HSE06, without phonons or spin–orbit coupling", "program": "dft", "known_error": "In our tests on 44 magnetic insulators of 3d metals, HSE06 missed the measured gap, mostly an edge of absorption, by 0.7 eV on average, and was usually too wide."}, "notes": ["Whether the gap is direct is judged in the zone of the magnetic cell, which is twice as large as the crystal's primitive cell and folds its bands.", "HSE06 can open a false gap in a magnetic chalcogenide, pnictide or intermetallic compound of V, Cr, Fe, Co or Ni that is really a metal, or make a real gap far too wide: in one of our tests three times the measured one.", "HSE06 with spin–orbit coupling isn't set up here for magnets.", "Spin–orbit coupling, which is left out, may change this gap.", "The remaining notes are on the crystal's structure and ground state.", "r²SCAN puts the magnetic metals Cr, Fe and Co too low in energy beside many of their compounds, so one that has been made can seem unstable, most of all where that element is among its competing phases. r²SCAN puts grey tin, the reference for Sn, about 0.1 eV per atom too far below white tin, the metal (against the real difference in Mehl et al., arXiv:2010.07168). So a metal's formation energy can be about 0.1 eV too high for each Sn atom, as our fit to measured intermetallics also finds, with a wide scatter. That changes its energy above the hull only where elemental Sn is a competing phase.", "The ground state's two gaps alone don't show whether spin–orbit coupling has inverted the bands.", "r²SCAN can choose the wrong magnetic order, or give one to a crystal that really has none."], "caution": "Some of these results are doubtful; see the notes after them.", "structure": {"cell": {"a": 6.176}, "sites": [["Ti", "4a", 0, 0, 0], ["Tc", "4c", 0.25, 0.25, 0.25], ["Co", "4d", 0.75, 0.75, 0.75], ["Sn", "4b", 0.5, 0.5, 0.5]], "relaxed_in": "r²SCAN", "starting_structure": "a calculated one from the Open Quantum Materials Database"}, "values": {"band_gap_eV": 0.37, "gap_type": "indirect", "least_direct_gap_eV": 0.79, "band_gap_with_spin_orbit_eV": null, "sizes_of_the_largest_moments_within_atomic_spheres_μB": {"Co": 1.43, "Ti": 0.13}}, "ground_state": {"method": "r²SCAN", "program": "dft", "energy_above_hull_meV_per_atom": 47, "band_gap_eV": 0.08, "band_gap_with_spin_orbit_eV": 0.08, "magnetic_order": "antiferromagnetic", "kind_of_order_is_decided_in_this_method": false}, "notes_on_the_results": {"notes": ["The moments change markedly in HSE06: one on Co is 1.43 μB, against 0.51 μB in r²SCAN.", "The remaining notes are on the crystal's structure and ground state.", "The magnetic order is undecided, since the lowest states are too close to rank with confidence. Only some starts reach its moments, and DFT often gives such a metal moments that the real one lacks, so this one's may not be real.", "Calculated moments can open a gap as narrow as this crystal's in one that is really a metal, as r²SCAN's do in TaSe₂, though a real gap may also be wider."]}, "run_times": {"this_property": ["HSE06 single point with band energies, 2 runs (8 atoms, 64 k-points, bands at 3 k-points, spin-polarised): 44 to 45 s each on 16 vCPUs (Intel Xeon).", "HSE06 single point (8 atoms, 64 k-points, spin-polarised): 89 s on 16 vCPUs (Intel Xeon).", "Together these used 47 vCPU-minutes."]}}